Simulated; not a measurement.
{"formula": "HfPtCu", "space_group": "I4mm", "property": "electric field gradients and quadrupole couplings", "method": {"name": "r²SCAN", "program": "dft", "known_error": "These runs use's own PAW data, which differ from the ground state's."}, "notes": ["The gradients are for atoms at rest. Vzz is the tensor's principal value of largest size. A coupling is the size of eQVzz/h, for the isotope's tabulated quadrupole moment Q (Stone, IAEA, INDC(NDS)-0833, 2021).", "Spin–orbit coupling is left out, which can move the gradients at and beside Hf and Pt. In our tests it moved some heavy elements' by next to nothing, and Bi's in Bi₂Se₃ by over half.", "We haven't compared a gradient at Pt with measurement, so the known error doesn't cover it."], "caution": "Some of these results are doubtful; see the notes after them.", "structure": {"cell": {"a": 3.411, "c": 8.302}, "sites": [["Hf", "2a", 0, 0, 0], ["Pt", "2a", 0, 0, 0.3389], ["Cu", "2a", 0, 0, 0.6709]], "relaxed_in": "r²SCAN", "starting_structure": "a calculated one from the Open Quantum Materials Database"}, "values": {"sites": {"Hf": {"Vzz_1e21_V_per_m2": -0.85, "asymmetry": 0.0, "isotope": "177Hf", "quadrupole_coupling_size_MHz": 68.9, "highest_NQR_line_MHz": 14.8}, "Pt": {"Vzz_1e21_V_per_m2": -19.6, "asymmetry": 0.0, "Vzz_axis": "along c (along its bonds to Cu and Hf)"}, "Cu": {"Vzz_1e21_V_per_m2": -1.96, "asymmetry": 0.0, "isotope": "63Cu", "quadrupole_coupling_size_MHz": 10.4, "highest_NQR_line_MHz": 5.21}}}, "ground_state": {"method": "r²SCAN", "program": "dft", "energy_above_hull_meV_per_atom": 37, "magnetic_order": "none"}, "notes_on_the_results": {"notes": ["By Löwdin's projections in the DFT code, Pt's d orbitals hold 8.96 electrons, and dxy + dx²−y² − (dxz + dyz)/2 − dz² is +0.06, with z along the axis of Vzz. These counts move charge from anions to cations, so they compare only between sites with like neighbours, and to about 0.03 electron. A positive imbalance makes Vzz more positive, but uneven p orbitals, which aren't counted, often outweigh it.", "The gradient at Pt is what is left of large parts that cancel.", "At Hf and Cu, a coarser mesh of k-points may change the gradient by up to a quarter, or by 0.04 × 10²¹ V/m² where it is small.", "The remaining notes are on the crystal's structure and ground state.", "The crystal lies 37 meV per atom above another structure of this formula, one built by analogy with a form of HfCoCu, in space group Cmcm."]}, "run_times": {"this_property": ["r²SCAN single point with electric field gradients (3 atoms, 21,952 k-points): 3.6 min on 4 vCPUs (Intel Xeon).", "r²SCAN single point with electric field gradients on a coarser k-mesh as a check (3 atoms, 9,000 k-points): 97 s on 4 vCPUs (Intel Xeon).", "r²SCAN single point (3 atoms, 4,608 k-points): 33 s on 4 vCPUs (AMD EPYC).", "Together these used 23 vCPU-minutes."]}}